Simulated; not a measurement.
{"series": "Knocking atoms off bare Ru(0001), then modified (added Cl: 12 in the cell, or 15.9 per nm²), along the normal", "what_changes": "the kicked atoms", "about": "These values are gathered from the members' own records, and the series may have further members that aren't given here. A pair of members is compared in the methods that have both. The methods disagree on it if two put it in opposite orders, each by more than any stated margin, and it's otherwise too close to tell if one is within that margin. Signs are counted likewise. A percentage is null where the mean size is within the margin. Agreement between methods doesn't show that they're right.", "quantities": [{"quantity": "the least kick that takes it off, in eV", "methods_and_checks": ["Molecular dynamics in r²SCAN in VASP, on few k-points, with each threshold found to within 3%. Where surfaces are compared, each has one site, chosen for its few bonds to the host, and beside a foreign atom if any is. It needn't be the easiest site. A group's atoms all get the same velocity, and the threshold for a recoil of just one of them could be quite different. A sample was searched again in other functionals. Three thresholds in r²SCAN were checked against electron-beam damage. A threshold's largest part is the energy to free an atom, which was checked by 24 elements' cohesive energies, without zero-point or spin–orbit terms. In r²SCAN those are a mean of 0.36 eV (6%) off, and the differences between elements 0.51 eV (25%), of which 94% have the right sign. The three thresholds meet the marks that were set beforehand, but those differences miss theirs, of 20%, so a comparison between elemental solids is rough."], "members": [{"member": "Cl from atom 66, with 1 bond to Ru", "note": "Its own record lists doubts.", "r²SCAN": 3.41}, {"member": "RuCl₃ from atom 52, with 3 bonds to Cl", "note": "RuCl₄ leaves. Its own record lists doubts.", "r²SCAN": 1.89}]}, {"quantity": "the frozen removal energy, in eV", "methods_and_checks": ["In VASP, on few k-points. The energy to take the kicked atoms far away with every atom frozen, theirs and the slab's, as single points on the r²SCAN structure. The slab and the free atoms are each neutral, and each the lowest that a few starting spins led to. The other methods start from r²SCAN's electronic states, and only rVV10 has long-range dispersion. Nothing relaxes, so it's more than a desorption energy. It can't be measured."], "members": [{"member": "Cl from atom 66, with 1 bond to Ru", "note": "Its own record lists doubts.", "r²SCAN": 2.71, "r²SCAN+rVV10": 2.85, "PBEsol": 3.21, "RPBE": 2.51}, {"member": "RuCl₃ from atom 52, with 3 bonds to Cl", "note": "Its own record lists doubts.", "r²SCAN": 2.54, "r²SCAN+rVV10": 3.05, "PBEsol": 2.91, "RPBE": 1.47}], "agreement": {"margin": 0.1, "all methods": {"on_each_member's_sign": {"agree": 2, "disagree": 0}, "on_each_pair's_order": {"agree": 0, "disagree": 1}}, "r²SCAN+rVV10 against r²SCAN": {"on_each_member's_sign": {"agree": 2, "disagree": 0}, "on_each_pair's_order": {"agree": 0, "disagree": 1}, "mean_difference": 0.325, "mean_absolute_difference_as_percent_of_the_mean_size": 12.4, "mean_absolute_difference_in_changes_between_members_as_percent_of_their_mean_size": 217.6}, "PBEsol against r²SCAN": {"on_each_member's_sign": {"agree": 2, "disagree": 0}, "on_each_pair's_order": {"agree": 1, "disagree": 0}, "mean_difference": 0.435, "mean_absolute_difference_as_percent_of_the_mean_size": 16.6, "mean_absolute_difference_in_changes_between_members_as_percent_of_their_mean_size": 76.5}, "RPBE against r²SCAN": {"on_each_member's_sign": {"agree": 2, "disagree": 0}, "on_each_pair's_order": {"agree": 1, "disagree": 0}, "mean_difference": -0.635, "mean_absolute_difference_as_percent_of_the_mean_size": 24.2, "mean_absolute_difference_in_changes_between_members_as_percent_of_their_mean_size": 511.8}}}]}